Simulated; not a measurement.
{"material": "amorphous Si₇₈C₂₂ at 2.298 g/cm³", "family": "covalent amorphous films", "design": {"base": "Si", "second": "C", "second_percent": 22, "third": null, "third_percent": 0, "fourth": null, "fourth_percent": 0, "packing": 95}, "nominal_atomic_percent": {"C": 22.0, "Si": 78.0}, "method": "One cell of this glass, which learned potentials quenched from the melt and DFT then relaxed. One cell's values scatter about the glass's. Springs hindered gas molecules from forming while it was hot, and where there is Si they also hinder any O from bonding to C or H. The density is an input. So fast a quench leaves far more dangling bonds than a real film has, and the composition may really crystallise or unmix. VASP then calculated the cells in r²SCAN+rVV10 at one k-point, without spin. A cell counts as relaxed if no force is over 0.15 eV/Å. A learned potential proposes how the ions follow a strain or a field, and directions in which it slides are pinned. That can leave one cell's modulus a fifth too high. The moduli are Voigt's averages, an upper bound. Neighbours are counted within 0.4 Å of the sum of their covalent radii but not across four-membered rings, and their means are over the atoms other than hydrogen. The mean bond length averages each kind of bond's median, and leaves out bonds to hydrogen. The formation energy is from the elements' crystals and molecules, whose runs had their own cutoff and k-meshes, with no correction. The electrons' responses are plain r²SCAN's. The spectrum is of independent electrons on a finer mesh, with the empty bands raised by HSE06's shift. The index is at 633 nm, from ε∞ in a finite field, with that spectrum's dispersion. A defect's absorption can pull a cell's index below √ε∞.", "check_against_measurements": {"summary": "Against measurements on deposited films, at their measured densities, this method's mean error, and its root-mean-square error in a change, were: Young's modulus 15% high and 31% (9 cases, and 4 with no value); index 31% high and 76% (10 cases, and 7 with no value); dielectric constant κ 4% low and 23% (13 cases, and 1 with no value). Over amorphous materials of all sorts, they were 1% high and 2% for 50 bond lengths, and 1% high and 13% for 53 coordination numbers. The index did no better than predicting no change. No formation energy or thermal conductivity was compared.", "properties": {"Young's modulus": {"bar": "missed, with an error in a change of 31%, against a bar of 22% and 143% for predicting no change", "least_change_taken_as_resolved": "37%"}, "dielectric constant κ": {"bar": "missed, with an error in a change of 23%, against a bar of 15% and 40% for predicting no change", "least_change_taken_as_resolved": "27%"}, "mean bond length": {"bar": "missed, with an error in a change of 2.7% among films, against a bar of 2% and 22% for predicting no change", "least_change_taken_as_resolved": "4%"}, "mean coordination number": {"bar": "missed, with an error in a change of 13% (15% among films), against a bar of 10% and 69% for predicting no change", "least_change_taken_as_resolved": "17%"}}, "failed": {"refractive index": "an error in a change of 76%, against a bar of 3.5% and 18% for predicting no change"}}, "atoms_in_the_cell": {"C": 22, "Si": 78}, "density_g_per_cm3": 2.298, "youngs_modulus_gpa": 121.137, "mean_coordination": 3.9, "mean_bond_length_angstrom": 2.19, "formation_energy_ev_per_atom": 0.275, "pressure_gpa": -5.35, "bulk_modulus_gpa": 63.05, "shear_modulus_gpa": 51.339, "hse06_gap_between_levels_at_gamma_ev": 0.295, "failures": ["It gave no response to a field. Its gap in r²SCAN is under 0.25 eV, which is too narrow for a finite field."], "structure_from_the_learned_potential": {"cubic_cell_side_angstrom": 12.105, "positions_angstrom": {"C": [[4.257, 9.894, 1.409], [1.469, 1.514, 9.918], [8.136, 8.447, 4.601], [2.324, 3.037, 3.741], [7.361, 3.291, 12.059], [2.078, 2.199, 0.654], [10.441, 4.187, 4.297], [4.342, 2.968, 11.097], [10.455, 3.299, 1.265], [4.841, 3.131, 1.867], [6.808, 2.228, 6.834], [8.483, 1.076, 1.856], [9.711, 11.054, 3.46], [3.419, 0.452, 2.493], [8.948, 1.667, 4.964], [7.674, 11.264, 5.78], [6.824, 10.556, 2.744], [5.147, 3.935, 4.683], [7.767, 3.793, 2.914], [3.249, 11.914, 11.262], [6.188, 1.205, 3.8], [5.815, 0.541, 0.59]], "Si": [[4.109, 5.469, 4.055], [5.327, 1.64, 7.851], [0.298, 5.126, 9.303], [11.6, 9.099, 0.997], [8.341, 2.6, 8.039], [0.274, 2.925, 10.347], [4.406, 5.069, 8.27], [6.633, 3.941, 5.904], [1.065, 10.003, 3.97], [8.848, 8.597, 10.205], [0.732, 0.822, 0.82], [5.24, 7.575, 4.115], [1.34, 8.286, 2.171], [6.315, 10.333, 6.717], [6.943, 9.583, 11.304], [6.605, 5.881, 7.216], [9.909, 1.348, 6.592], [2.931, 8.612, 10.446], [1.306, 8.299, 7.594], [3.155, 2.292, 2.167], [9.209, 0.229, 0.332], [8.812, 6.148, 10.392], [10.938, 1.943, 0.002], [4.294, 4.912, 1.776], [9.962, 7.944, 4.855], [0.404, 6.134, 2.659], [1.434, 3.847, 0.064], [11.022, 2.763, 3.036], [8.523, 2.907, 1.432], [11.044, 7.827, 7.039], [0.059, 2.055, 6.367], [7.344, 7.571, 3.062], [9.597, 0.861, 3.375], [11.795, 4.297, 5.664], [1.337, 11.877, 10.887], [1.696, 1.448, 8.05], [9.828, 10.407, 1.67], [6.765, 8.032, 5.916], [2.333, 9.863, 6.013], [7.646, 9.378, 1.461], [2.953, 1.691, 11.137], [7.373, 5.262, 0.004], [1.736, 4.795, 4.168], [4.402, 0.613, 4.141], [2.167, 11.229, 7.929], [8.641, 5.048, 8.262], [3.693, 2.714, 5.014], [4.44, 10.629, 5.234], [11.117, 6.123, 11.022], [3.413, 2.926, 7.292], [5.073, 6.384, 0.178], [7.286, 0.993, 5.379], [0.909, 9.689, 9.772], [7.435, 2.378, 10.336], [5.606, 2.451, 0.331], [4.153, 11.65, 0.862], [8.041, 10.341, 4.163], [11.181, 8.533, 10.917], [5.811, 11.584, 8.815], [2.476, 6.544, 9.028], [6.032, 3.056, 3.286], [8.679, 3.51, 4.568], [9.338, 9.127, 7.963], [10.321, 5.935, 3.501], [6.808, 0.293, 2.233], [3.781, 10.82, 9.75], [9.436, 11.062, 6.612], [11.597, 4.847, 0.882], [5.361, 3.23, 9.559], [8.214, 5.548, 2.294], [0.875, 1.858, 4.059], [1.612, 12.043, 2.868], [10.919, 5.543, 7.5], [3.494, 8.432, 0.681], [3.543, 4.697, 11.469], [5.089, 9.746, 3.028], [10.848, 10.153, 4.642], [6.994, 12.099, 11.207]]}}, "structure_relaxed_by_dft": {"cubic_cell_side_angstrom": 12.105, "positions_angstrom": {"C": [[4.222, 9.913, 1.43], [1.468, 1.489, 9.904], [8.124, 8.45, 4.64], [2.309, 3.064, 3.702], [7.376, 3.281, 12.061], [2.097, 2.166, 0.628], [10.442, 4.198, 4.317], [4.343, 2.954, 11.07], [10.457, 3.301, 1.283], [4.83, 3.156, 1.859], [6.793, 2.229, 6.836], [8.473, 1.078, 1.876], [9.713, 11.05, 3.452], [3.424, 0.455, 2.499], [8.945, 1.668, 4.965], [7.694, 11.27, 5.795], [6.814, 10.556, 2.757], [5.135, 3.954, 4.686], [7.767, 3.806, 2.921], [3.256, 11.899, 11.255], [6.187, 1.219, 3.814], [5.804, 0.554, 0.612]], "Si": [[4.107, 5.488, 4.061], [5.282, 1.639, 7.82], [0.286, 5.101, 9.328], [11.549, 9.08, 0.974], [8.346, 2.587, 8.045], [0.27, 2.904, 10.357], [4.447, 5.031, 8.263], [6.617, 3.932, 5.908], [1.06, 10.027, 3.972], [8.76, 8.562, 10.204], [0.741, 0.8, 0.82], [5.226, 7.577, 4.072], [1.332, 8.294, 2.152], [6.304, 10.313, 6.69], [6.91, 9.575, 11.354], [6.639, 5.876, 7.213], [9.924, 1.371, 6.583], [2.869, 8.592, 10.458], [1.308, 8.311, 7.606], [3.154, 2.291, 2.15], [9.201, 0.229, 0.333], [8.802, 6.115, 10.381], [10.947, 1.925, 0.033], [4.317, 4.966, 1.768], [9.962, 7.949, 4.867], [0.388, 6.136, 2.646], [1.458, 3.834, 0.057], [11.023, 2.77, 3.055], [8.519, 2.904, 1.451], [11.038, 7.796, 7.026], [0.071, 2.074, 6.352], [7.361, 7.552, 3.092], [9.602, 0.867, 3.385], [11.803, 4.32, 5.673], [1.335, 11.86, 10.876], [1.696, 1.463, 8.029], [9.81, 10.404, 1.667], [6.702, 8.007, 5.898], [2.365, 9.856, 5.994], [7.641, 9.344, 1.492], [2.973, 1.673, 11.109], [7.367, 5.245, 0.0], [1.737, 4.831, 4.153], [4.396, 0.629, 4.149], [2.243, 11.254, 7.898], [8.67, 5.007, 8.259], [3.666, 2.729, 4.983], [4.46, 10.633, 5.206], [11.098, 6.121, 11.031], [3.399, 2.924, 7.251], [5.092, 6.372, 0.148], [7.284, 1.007, 5.386], [0.882, 9.713, 9.736], [7.468, 2.358, 10.33], [5.598, 2.453, 0.335], [4.154, 11.662, 0.874], [8.034, 10.349, 4.176], [11.139, 8.514, 10.88], [5.714, 11.556, 8.721], [2.495, 6.478, 9.098], [6.023, 3.074, 3.284], [8.673, 3.517, 4.582], [9.677, 9.305, 8.175], [10.328, 5.956, 3.526], [6.797, 0.302, 2.254], [3.769, 10.772, 9.778], [9.496, 11.093, 6.577], [11.617, 4.835, 0.872], [5.397, 3.165, 9.548], [8.214, 5.568, 2.296], [0.871, 1.879, 4.047], [1.613, 12.058, 2.874], [10.938, 5.525, 7.514], [3.435, 8.47, 0.691], [3.541, 4.706, 11.387], [5.068, 9.763, 3.053], [10.856, 10.141, 4.631], [6.972, 12.102, 11.224]]}}, "run_times": ["melt and quenches on learned NEPs in LAMMPS, and an anneal on PET-MAD-S 1.6, 6 runs (100 atoms): 4,339 to 4,509 s each on 4 vCPUs (AMD EPYC).", "r²SCAN+rVV10 relaxation in VASP, 6 runs (100 atoms): 411 to 1,927 s each on 16 vCPUs (AMD EPYC).", "r²SCAN response to a field in VASP, 3 runs (100 atoms): 807 to 2,002 s each on 16 vCPUs (AMD EPYC, Intel Xeon).", "r²SCAN+rVV10 force constants in VASP, 3 runs (100 atoms): 438 to 610 s each on 16 vCPUs (AMD EPYC, Intel Xeon).", "r²SCAN+rVV10 elastic constants in VASP, 6 runs (100 atoms): 618 to 1,252 s each on 16 vCPUs (AMD EPYC, Intel Xeon).", "HSE06 levels in VASP, 4 runs (100 atoms): 96 to 405 s each on 16 vCPUs (AMD EPYC, Intel Xeon).", "r²SCAN optical spectrum in VASP, 4 runs (100 atoms): 401 to 550 s each on 16 vCPUs (AMD EPYC, Intel Xeon).", "r²SCAN response to a field in VASP, with no result: 37 s on 16 vCPUs (Intel Xeon)."]}